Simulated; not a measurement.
{"material": "MoIr on N-terminated diamond(111)", "family": "contacts to diamond", "design": {"semiconductor": "diamond", "face": "(111)", "contact": "MoIr", "termination": "N"}, "name": "MoIr on N-terminated diamond(111)", "semiconductor": "diamond", "semiconductor_face": "(111)", "contact": "MoIr", "contact_structure": "relaxed from COD 1523679", "contact_space_group": "Pmma", "spin": "none, so any magnetic order is left out", "terminating_element": "N", "segregated_element": null, "method": "Periodic cells of alternating semiconductor and contact, each with two interfaces and its own orientation of the contact, which takes the strain. The learned potential PET-MAD chose each cell's endings and arrangement. Our DFT code then relaxed all but the semiconductor's middle in r²SCAN (PAW, 480 eV). A barrier joins r²SCAN's Fermi level to the bulk's HSE06 band edges through the electrostatic potential in that middle, with spin–orbit coupling in the valence edge. It and the interface energy are means of the cell's two interfaces. The interface energy is against the bulk semiconductor and the strained contact, whose strain energy is the learned potential's, at the chemical potentials given, which are in the middle of any range that is left free, and against the pure element for any added atoms. That with no reservoir has each cell at the potentials that favour it least, of those that the two crystals allow. A relaxation has settled once its forces are under 0.12 eV/Å and the next step promises under 0.03 eV, or once they are under 0.35 eV/Å and two steps have gained under 0.03 eV.", "check_against_measurements": {"summary": "This method failed its comparison with measurements on such contacts. Against published hole barriers of 38 contacts on bare or terminated diamond, it was 0.62 eV off (root mean square), and 0.31 eV too high on average. The difference between two contacts or terminations was 0.66 eV off, which ties with the 0.67 eV of predicting none. Compounds and interface energies are unchecked. That comparison came before terminated faces were made to keep their order, and a rerun of most of those cases was no better. The calculated gap is 5.30 eV, against a measured 5.47 (as quoted by Baumann and Nemanich, Journal of Applied Physics 83, 2072, 1998). So these values are this method's, and aren't known to be a real contact's.", "properties": {}}, "notes": ["with one cell, the barrier is that of the arrangement found, and another search could give a different one", "every interface is clean and at 0 K; the search lets the outer 3 to 4 Å of each crystal mix, which for a reactive metal can take up most or all of the contact, as that may be only 11 Å thick", "the search is short and can miss the lowest arrangement, and the barriers have no image lowering or band bending", "the k-mesh is shifted to leave out the zone's centre, so states at a band's very edge aren't sampled; a negative barrier means that the Fermi level lies in the band, and its size is rough", "VASP supplied the band edges' small steps from the k-mesh to the true extrema, and the spin–orbit shift", "each face has one terminating atom for each of its outer atoms, and the search favoured arrangements that keep that layer on it under the contact"], "electron_barrier_eV": 1.79, "hole_barrier_eV": 3.51, "hse06_band_gap_eV": 5.3, "interface_energy_J_per_m2": 5.2, "interface_energy_with_no_reservoir_J_per_m2": 5.2, "values_are": "means over the cells", "cells_without_a_result": 0, "barrier_standard_error_eV": 1.2, "barrier_standard_error_is": "from the difference between a cell's two interfaces", "chemical_potentials_against_the_elements_eV": {"C": 0.0, "Mo": -0.34, "Ir": -0.34}, "cells": [{"contact_face": "(010)", "contact_strains_percent": [4.5, -1.6], "area_angstrom2": 22.0, "formula": "C68Ir10Mo10N8", "electron_barrier_eV": 1.79, "hole_barrier_eV": 3.51, "interface_energy_J_per_m2": 5.2, "rough_electron_barriers_at_the_semiconductors_upper_and_lower_faces_from_the_field_in_its_middle_eV": [2.99, 0.59], "k_mesh": [6, 6, 1], "largest_force_eV_per_angstrom": 0.276, "relaxation_settled": true, "thickest_mixed_layer_angstrom": 0.0, "contact_atoms": 20, "contact_atoms_over_3.6_angstrom_from_the_semiconductors": 16, "structure_from_the_learned_potential": {"lattice_angstrom": [[0.0, 4.361, 0.0], [-5.035, 0.0, 0.0], [2.533, -1.27, 34.264]], "species": ["Ir", "Ir", "Mo", "Mo", "Ir", "Ir", "N", "N", "N", "N", "C", "C", "C", "C", "C", "C", "C", "C", "C", "C", "C", "C", "C", "C", "C", "C", "C", "C", "C", "C", "C", "C", "C", "C", "C", "C", "C", "C", "C", "C", "C", "C", "C", "C", "C", "C", "C", "C", "C", "C", "C", "C", "C", "C", "C", "C", "C", "C", "C", "C", "C", "C", "C", "C", "C", "C", "C", "C", "C", "C", "C", "C", "C", "C", "C", "C", "C", "C", "N", "N", "N", "N", "Mo", "Mo", "Ir", "Ir", "Mo", "Mo", "Ir", "Ir", "Mo", "Mo", "Ir", "Ir", "Mo", "Mo"], "cartesian_positions_angstrom": [[-4.78, 2.905, -13.41], [-1.53, 0.725, -13.41], [-4.007, 0.726, -12.032], [-2.299, 2.907, -12.031], [-1.437, 0.723, -10.784], [-4.871, 2.905, -10.785], [-5.024, 2.905, -8.496], [-1.274, 0.724, -8.499], [-2.52, 2.909, -8.438], [-3.775, 0.729, -8.432], [-5.025, 1.445, -7.953], [-1.275, 3.627, -7.949], [-2.533, 1.465, -7.935], [-3.759, 3.644, -7.931], [-0.004, 1.46, -6.418], [-2.514, 1.45, -6.412], [-1.25, 3.635, -6.412], [-3.779, 3.629, -6.409], [-1.259, 2.18, -5.904], [-3.776, 2.179, -5.905], [-2.517, -0.002, -5.904], [0.003, 0.004, -5.904], [-1.254, 2.178, -4.361], [-3.774, 2.18, -4.363], [-2.518, 4.358, -4.358], [-0.0, 0.005, -4.359], [-3.776, 0.73, -3.85], [0.003, 2.908, -3.854], [-1.26, 0.726, -3.849], [-2.513, 2.903, -3.852], [-3.777, 0.727, -2.313], [0.0, 2.907, -2.313], [-1.259, 0.727, -2.313], [-2.518, 2.907, -2.313], [-2.518, 1.454, -1.799], [-3.777, 3.634, -1.799], [0.0, 1.454, -1.799], [-1.259, 3.634, -1.799], [-2.518, 1.454, -0.257], [-3.777, 3.634, -0.257], [0.0, 1.454, -0.257], [-1.259, 3.634, -0.257], [-1.259, 2.18, 0.257], [-2.518, 4.361, 0.257], [-3.777, 2.18, 0.257], [0.0, 4.361, 0.257], [-1.259, 2.18, 1.799], [-2.518, 4.361, 1.799], [-3.777, 2.18, 1.799], [0.0, 4.361, 1.799], [0.0, 2.907, 2.313], [-1.259, 0.727, 2.313], [-2.518, 2.907, 2.313], [-3.777, 0.727, 2.313], [0.001, 2.908, 3.85], [-1.256, 0.722, 3.851], [-2.52, 2.905, 3.854], [-3.772, 0.722, 3.849], [-5.028, 1.455, 4.358], [-1.262, 3.633, 4.362], [-3.777, 3.63, 4.374], [-2.517, 1.448, 4.374], [-5.029, 1.454, 5.891], [-1.26, 3.635, 5.896], [-3.77, 3.626, 5.926], [-2.512, 1.448, 5.927], [-0.007, 0.009, 6.4], [-1.242, 2.19, 6.4], [-3.776, 2.164, 6.444], [-2.512, 4.348, 6.45], [-1.238, 2.204, 7.909], [-0.018, 0.012, 7.912], [-3.764, 2.152, 8.02], [-2.51, 4.342, 8.024], [-5.016, 2.97, 8.466], [-1.263, 0.802, 8.465], [-3.816, 0.633, 8.501], [-2.472, 2.824, 8.507], [-4.89, 3.361, 9.906], [-1.386, 1.185, 9.908], [-3.99, 0.189, 9.946], [-2.288, 2.372, 9.949], [-4.752, 1.693, 11.255], [-1.523, 3.876, 11.259], [-3.986, 3.82, 12.701], [-2.297, 1.637, 12.702], [-4.837, 1.639, 13.969], [-1.449, 3.817, 13.975], [-2.268, 1.635, 15.382], [-4.016, 3.816, 15.381], [-4.819, 1.636, 16.749], [-1.463, 3.813, 16.75], [-2.268, 1.634, 18.112], [-4.015, 3.816, 18.112], [-4.823, 1.637, 19.496], [-1.457, 3.814, 19.498]]}, "structure_relaxed_in_r2scan": {"lattice_angstrom": [[0.0, 4.361, 0.0], [-5.035, 0.0, 0.0], [2.526, -1.272, 34.328]], "species": ["Ir", "Ir", "Mo", "Mo", "Ir", "Ir", "N", "N", "N", "N", "C", "C", "C", "C", "C", "C", "C", "C", "C", "C", "C", "C", "C", "C", "C", "C", "C", "C", "C", "C", "C", "C", "C", "C", "C", "C", "C", "C", "C", "C", "C", "C", "C", "C", "C", "C", "C", "C", "C", "C", "C", "C", "C", "C", "C", "C", "C", "C", "C", "C", "C", "C", "C", "C", "C", "C", "C", "C", "C", "C", "C", "C", "C", "C", "C", "C", "C", "C", "N", "N", "N", "N", "Mo", "Mo", "Ir", "Ir", "Mo", "Mo", "Ir", "Ir", "Mo", "Mo", "Ir", "Ir", "Mo", "Mo"], "cartesian_positions_angstrom": [[-4.755, 2.9, -13.469], [-1.541, 0.72, -13.469], [-4.022, 0.722, -12.107], [-2.274, 2.902, -12.106], [-1.461, 0.726, -10.824], [-4.838, 2.906, -10.824], [-5.019, 2.896, -8.521], [-1.27, 0.715, -8.526], [-2.518, 2.911, -8.432], [-3.777, 0.728, -8.437], [-5.016, 1.441, -7.964], [-1.275, 3.623, -7.97], [-2.532, 1.458, -7.957], [-3.761, 3.641, -7.95], [-0.004, 1.455, -6.426], [-2.512, 1.449, -6.422], [-1.256, 3.639, -6.431], [-3.779, 3.632, -6.418], [-1.258, 2.184, -5.91], [-3.775, 2.181, -5.912], [-2.518, -0.001, -5.906], [-0.001, -0.002, -5.907], [-1.259, 2.18, -4.366], [-3.775, 2.178, -4.37], [-2.517, 4.364, -4.365], [-0.002, 0.003, -4.364], [-3.778, 0.726, -3.854], [0.001, 2.908, -3.856], [-1.26, 0.728, -3.852], [-2.517, 2.91, -3.855], [-3.777, 0.727, -2.313], [0.0, 2.907, -2.313], [-1.259, 0.727, -2.313], [-2.518, 2.907, -2.313], [-2.518, 1.454, -1.799], [-3.777, 3.634, -1.799], [0.0, 1.454, -1.799], [-1.259, 3.634, -1.799], [-2.518, 1.454, -0.257], [-3.777, 3.634, -0.257], [0.0, 1.454, -0.257], [-1.259, 3.634, -0.257], [-1.259, 2.18, 0.257], [-2.518, 4.361, 0.257], [-3.777, 2.18, 0.257], [0.0, 4.361, 0.257], [-1.259, 2.18, 1.799], [-2.518, 4.361, 1.799], [-3.777, 2.18, 1.799], [0.0, 4.361, 1.799], [0.0, 2.907, 2.313], [-1.259, 0.727, 2.313], [-2.518, 2.907, 2.313], [-3.777, 0.727, 2.313], [0.001, 2.91, 3.853], [-1.254, 0.728, 3.856], [-2.519, 2.913, 3.857], [-3.774, 0.731, 3.851], [-5.027, 1.459, 4.364], [-1.259, 3.637, 4.366], [-3.777, 3.638, 4.371], [-2.518, 1.454, 4.374], [-5.034, 1.457, 5.896], [-1.259, 3.638, 5.897], [-3.78, 3.629, 5.922], [-2.514, 1.451, 5.928], [-0.011, 0.013, 6.408], [-1.245, 2.194, 6.41], [-3.78, 2.168, 6.445], [-2.516, 4.345, 6.443], [-1.24, 2.198, 7.922], [-0.02, 0.015, 7.921], [-3.777, 2.151, 8.024], [-2.519, 4.337, 8.022], [-5.021, 2.97, 8.477], [-1.274, 0.792, 8.475], [-3.82, 0.638, 8.518], [-2.478, 2.821, 8.514], [-4.884, 3.358, 9.91], [-1.407, 1.178, 9.91], [-3.998, 0.202, 9.943], [-2.296, 2.383, 9.94], [-4.775, 1.682, 11.275], [-1.506, 3.861, 11.278], [-4.014, 3.803, 12.706], [-2.265, 1.622, 12.706], [-4.844, 1.638, 14.006], [-1.436, 3.817, 14.01], [-2.275, 1.632, 15.385], [-4.007, 3.813, 15.385], [-4.807, 1.627, 16.772], [-1.473, 3.807, 16.772], [-2.254, 1.626, 18.126], [-4.026, 3.806, 18.126], [-4.826, 1.626, 19.502], [-1.454, 3.806, 19.503]]}}], "run_times": ["structure search with the learned potential PET-MAD, 2 runs (96 to 208 atoms): 641 to 1,405 s each on 16 vCPUs (AMD EPYC).", "r²SCAN relaxation in our DFT code (96 atoms): 218 s on 16 vCPUs (Intel Xeon).", "r²SCAN single point in our DFT code (96 atoms): 346 s on 16 vCPUs (Intel Xeon)."]}